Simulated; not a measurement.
{"formula": "Ti3Ir", "space_group": "Pm-3n", "property": "relaxed structure and ground state", "method": {"name": "LDA", "program": "dft", "in_general": "The crystal is relaxed with density functional theory in a plane-wave PAW code, using LDA, the local density approximation, with spin. DFT starts from a learned potential's guess (PET-MAD or PET-OMat) where that lies near the starting structure, and from the starting structure too where the guess goes far. A few collinear magnetic orders are tried wherever a moment survives, and the relaxation keeps the starting symmetry unless such an order lowers it. All this is at 0 K, for perfectly ordered crystals, without zero-point energy, spin–orbit coupling, a Hubbard U or long-range dispersion forces.", "caveats": ["Its PAW files were made for PBE, and in tests two programs' LDA formation energies typically differed by 0.01 eV per atom, and by 0.02 in oxides."]}, "values": {"volume_Å3_per_atom": 14.78, "density_g_per_cm3": 9.43, "formation_energy_eV_per_atom": -0.599, "band_gap_eV": 0.0, "magnetic_order": "none"}, "structure": {"cell": {"a": 4.908}, "sites": [["Ti", "6c", 0.25, 0, 0.5], ["Ir", "2a", 0, 0, 0]], "relaxed_in": "LDA", "starting_structure": "a measured one from the Crystallography Open Database", "before_relaxation": {"space_group": "Pm-3n", "cell": {"a": 5.009}, "sites": [["Ti", "6c", 0.25, 0, 0.5], ["Ir", "2a", 0, 0, 0]]}}, "measured": ["Measured at an unlisted temperature: a = 5.009 Å (Eremenko et al., Soviet Powder Metallurgy and Metal Ceramics 5, 487, 1966; COD 1537950). The relaxed volume is 5.9% smaller."], "notes_on_the_results": {"notes": ["Relaxed Ti₃Ir: space group Pm-3n, 8 atoms in the primitive cell, 14.78 Å³ per atom, 9.43 g/cm³", "Neighbours: Ti has 10 Ti (2 at 2.45 and 8 at 3.01 Å) and 4 Ir at 2.74 Å. Ir has 12 Ti at 2.74 Å [icosahedron].", "Formation energy: −0.599 eV per atom, from ω-Ti (space group P6/mmm; LDA puts this form 24 meV per atom lower than hcp Ti) and fcc Ir (space group Fm-3m).", "Magnetism: no moments. No lower state came from starting with parallel or opposed spins.", "Band gap (LDA): none, so it is a metal. The density of states at the Fermi level, averaged over about 0.1 eV, is 1.45 per eV per atom."]}, "run_times": {"this_calculation": ["LDA single point, 16 runs: from 3 s (8 atoms, 256 k-points, light settings) to 17 s (16 atoms, 128 k-points, spin-polarised, light settings) on 4 vCPUs (AMD EPYC), summing to 2.0 min.", "LDA relaxation (8 atoms, 500 k-points, 5 steps): 6 s on 4 vCPUs (AMD EPYC).", "LDA single point with band energies (8 atoms, 500 k-points, bands at 85 k-points): 10 s on 4 vCPUs (AMD EPYC).", "Together these used 9.1 vCPU-minutes."]}}